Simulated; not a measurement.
{"formula": "BaNi2Sb2", "space_group": "C2/m", "property": "orbital make-up of the electronic states", "method": {"name": "r²SCAN, with Löwdin's projections of the states", "program": "our DFT code", "known_error": "In our tests on 61 crystals, our DFT code and VASP agreed within 0.05 eV on a centre and 1 point on a share nine times in ten, but another choice of orbitals often changes a share by 10 to 60% of itself, and typically moves a centre by 0.1 eV, or by 0.3 for an early metal's d and 0.7 for a metal's p."}, "notes": ["Our DFT code projects the states on free atoms' orbitals, made orthogonal by Löwdin's method, and our own script averages over energy, so counts and shares are approximate.", "A shell's centre is the mean energy of the middle 80% of its filled states, over all its element's atoms, and its marks are the means around their 10% and 90% points. Its count includes its share of the bonds, so a formally empty shell has one too.", "Energies are from the Fermi level, and states are counted down to −12 eV, or −17 for Ba 5p, Sb 5s and Sb 5p. A shell may have gaps between its marks, so its centre is a mean and needn't be a level. Weight in a distant band can pull a mark far out, and the centre too.", "Densities of states are of both spins, and are converged to about 5%, except beside narrow peaks and in dips. Those at the Fermi level are averaged over about 0.1 eV, so beside a steep edge they take in its tail.", "The rest of the states lies in shells that aren't named, such as most elements' outer s, or in no orbital, as between the atoms. Most metals' empty p shells aren't projected on, so their neighbours' counts and shares take in part of that weight.", "The empty d shell of Ba is projected on for the shares, and not for the counts.", "The d shell of Ba is wide enough to take in part of the neighbours' states, so its weight at the Fermi level can be too high.", "These states are calculated without spin–orbit coupling, which would split Ba 5p and Sb 5p."], "caution": "The crystal's structure or ground state is in some doubt; see the notes after the results.", "structure": {"cell": {"a": 12.157, "b": 4.405, "c": 4.595, "beta": 109.44}, "sites": [["Ba", "2a", 0, 0, 0], ["Ni", "4i", 0.2459, 0, 0.8254], ["Sb", "4i", 0.3429, 0, 0.3987]], "relaxed_in": "r²SCAN", "starting_structure": "a calculated one, made by putting other elements into a structure from the Materials Project or the Crystallography Open Database and relaxing it with the learned potential PET-OMat"}, "values": {"filled_shells": {"Ba 5p": {"electrons_per_atom": 6.0, "centre_eV": -13.78, "lower_mark_eV": -14.0, "upper_mark_eV": -13.2}, "Ni 3d": {"electrons_per_atom": 9.0, "centre_eV": -1.79, "lower_mark_eV": -3.2, "upper_mark_eV": -0.8}, "Sb 5s": {"electrons_per_atom": 1.7, "centre_eV": -9.78, "lower_mark_eV": -11.0, "upper_mark_eV": -5.8}, "Sb 5p": {"electrons_per_atom": 3.9, "centre_eV": -3.3, "lower_mark_eV": -5.4, "upper_mark_eV": -0.8}}, "states_at_the_fermi_level_per_eV_per_atom": 0.65, "mean_states_per_eV_per_atom_in_ranges_from_the_fermi_level": {"−1.5 to 0 eV": 1.14, "−0.3 to 0 eV": 0.64, "0 to 0.3 eV": 0.67, "0 to 1.5 eV": 0.42}, "shares_at_the_fermi_level_percent": {"Ni 3d": 44, "Sb 5p": 30, "Ba 5d": 16, "Sb 5s": 2, "the rest": 8}, "states_at_the_fermi_level_per_eV_per_atom_of_its_element": {"Ba 5d": 0.52, "Ni 3d": 0.72, "Sb 5s": 0.033, "Sb 5p": 0.49}}, "ground_state": {"method": "r²SCAN", "program": "our DFT code", "energy_above_hull_meV_per_atom": 0, "magnetic_order": "none"}, "notes_on_the_results": {"notes": ["Within 1.5 eV of the Fermi level the density of states, per eV and atom and averaged over about 0.1 eV, is highest (2.72) at the lower end of that range. Within 1.5 eV of the Fermi level it is lowest (0.30) at the upper end of that range.", "The remaining notes are on the crystal's structure and ground state.", "Only estimates put some other structures of this formula higher, so one may still be lower. They rest partly on a stored DFT result in our DFT code's r²SCAN+rVV10, shifted by a fit to the scale of our DFT code's r²SCAN, and partly on a structure that a learned potential relaxed, and DFT didn't."]}, "run_times": {"this_property": ["Our DFT code, r²SCAN single point with density of states, 2 runs (5 atoms, 648 k-points, 3,840-point k-mesh for the density of states): 30 to 36 s each on 16 vCPUs (AMD EPYC).", "Of these, the runs added for the analysis of the shells (methods run: r²SCAN) used 8.0 vCPU-minutes.", "Of these, the runs added for the analysis of the Fermi level (methods run: r²SCAN) used 9.6 vCPU-minutes.", "A calculation may also rest on runs that weren't added for it."]}}